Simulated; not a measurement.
{"formula": "Pd5Se", "space_group": "C2/m", "property": "orbital make-up of the electronic states", "method": {"name": "r²SCAN, with Löwdin's projections of the states", "program": "our DFT code", "known_error": "In our tests on 61 crystals, our DFT code and VASP agreed within 0.05 eV on a centre and 1 point on a share nine times in ten, but another choice of orbitals often changes a share by 10 to 60% of itself, and typically moves a centre by 0.1 eV, or by 0.3 for an early metal's d and 0.7 for a metal's p."}, "notes": ["Our DFT code projects the states on free atoms' orbitals, made orthogonal by Löwdin's method, and our own script averages over energy, so counts and shares are approximate.", "A shell's centre is the mean energy of the middle 80% of its filled states, over all its element's atoms, and its marks are the means around their 10% and 90% points. Its count includes its share of the bonds, so a formally empty shell has one too.", "Energies are from the Fermi level, and states are counted down to −12 eV, or −17 for Se 4p. A shell may have gaps between its marks, so its centre is a mean and needn't be a level. Weight in a distant band can pull a mark far out, and the centre too.", "Densities of states are of both spins, and are converged to about 5%, except beside narrow peaks and in dips. Those at the Fermi level are averaged over about 0.1 eV, so beside a steep edge they take in its tail.", "The rest of the states lies in shells that aren't named, such as most elements' outer s, or in no orbital, as between the atoms. Most metals' empty p shells aren't projected on, so their neighbours' counts and shares take in part of that weight.", "These states are calculated without spin–orbit coupling, which would split Se 4p."], "structure": {"cell": {"a": 9.22, "b": 4.381, "c": 5.435, "beta": 122.8}, "sites": [["Pd", "2a", 0, 0, 0], ["Pd", "4i", 0.3076, 0, 0.6737], ["Pd", "4i", 0.3586, 0, 0.2065], ["Se", "2c", 0, 0, 0.5]], "relaxed_in": "r²SCAN", "starting_structure": "a calculated one from the Alexandria database"}, "values": {"filled_shells": {"Pd 4d": {"electrons_per_atom": 9.3, "centre_eV": -2.53, "lower_mark_eV": -4.6, "upper_mark_eV": -0.7}, "Se 4p": {"electrons_per_atom": 4.0, "centre_eV": -5.75, "lower_mark_eV": -6.9, "upper_mark_eV": -1.6}}, "states_at_the_fermi_level_per_eV_per_atom": 0.8, "mean_states_per_eV_per_atom_in_ranges_from_the_fermi_level": {"−1.5 to 0 eV": 1.59, "−0.3 to 0 eV": 0.79, "0 to 0.3 eV": 0.57, "0 to 1.5 eV": 0.42}, "shares_at_the_fermi_level_percent": {"Pd 4d": 79, "Se 4p": 12, "the rest": 9}, "states_at_the_fermi_level_per_eV_per_atom_of_its_element": {"Pd 4d": 0.76, "Se 4p": 0.6}}, "ground_state": {"method": "r²SCAN", "program": "our DFT code", "energy_above_hull_meV_per_atom": 48, "magnetic_order": "none"}, "notes_on_the_results": {"notes": ["Within 1.5 eV of the Fermi level the density of states, per eV and atom and averaged over about 0.1 eV, is highest (2.32) at −1.00 eV. Within 1.5 eV of the Fermi level it is lowest (0.18) at the upper end of that range."]}, "run_times": {"this_property": ["Our DFT code, r²SCAN single point with density of states (6 atoms, 10×10×10 k-mesh, 19×19×19 k-mesh for the density of states): 37 s on 16 vCPUs (AMD EPYC)."]}}